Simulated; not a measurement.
{"formula": "EuRh2Si2", "space_group": "I4/mmm", "property": "band gap", "method": {"name": "HSE06, without phonons or spin–orbit coupling", "program": "dft", "known_error": "In our tests HSE06 closed several narrow gaps, of up to 0.3 eV, and an optical one of 0.75 eV. A zero can also be false where the real crystal has a lower symmetry."}, "notes": ["The remaining notes are on the crystal's structure and ground state.", "r²SCAN puts Eu's filled 4f levels too high, which narrows the gap of a compound of divalent Eu or closes it, and its volume can be 5% too small. It also binds trivalent Eu too weakly, by about 0.6 eV for each Eu atom beyond its usual error, in our test against measurement.", "r²SCAN can choose the wrong magnetic order in a metal."], "caution": "The crystal's structure or ground state is in some doubt; see the notes after the results.", "values": {"band_gap_eV": 0.0}, "structure": {"cell": {"a": 4.091, "c": 10.196}, "sites": [["Eu", "2a", 0, 0, 0], ["Rh", "4d", 0, 0.5, 0.25], ["Si", "4e", 0, 0, 0.3712]], "relaxed_in": "r²SCAN", "starting_structure": "a calculated one from the Materials Project"}, "ground_state": {"method": "r²SCAN", "program": "dft", "energy_above_hull_meV_per_atom": 0, "band_gap_eV": 0.0, "magnetic_order": "antiferromagnetic", "kind_of_order_is_decided_in_this_method": false}, "notes_on_the_results": {"notes": ["The remaining notes are on the crystal's structure and ground state.", "The magnetic order is undecided, since the lowest states are too close to rank with confidence."]}, "run_times": {"this_property": ["HSE06 single point with band energies, 2 runs (10 atoms, 90 k-points, bands at 14 k-points, spin-polarised): 6.9 to 7.4 min each on 16 vCPUs (AMD EPYC).", "PBEsol+U single point, 2 runs (10 atoms, 3×3×3 k-mesh, spin-polarised): 8 s each on 4 vCPUs (AMD EPYC).", "PBEsol+U search for the lowest filling of the orbitals (10 atoms, 3×3×3 k-mesh, spin-polarised, light settings): 16 s on 4 vCPUs (AMD EPYC).", "Together these used 3.8 vCPU-hours."]}}